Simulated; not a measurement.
{"formula": "SrTiO3", "space_group": "I4/mcm", "property": "point defect", "of": {"defect": "Nb on Ti's site"}, "method": {"name": "r²SCAN supercell at one k-point, searched from several starting structures in PBEsol, relaxed in VASP, given its energies by single points in our DFT code, corrected for its size, and set against HSE06's band edges", "program": "VASP 6.6.1 for the supercells' structures, with our DFT code for their energies, our DFT code for the band edges and the permittivity, and pydefect 0.10.1 for the correction", "known_error": "Twenty donors' levels were 0.15 eV from measured ones on average, but the seven deeper than 0.1 eV were 0.4 off and the worst 1.4; formation energies were 0.5 eV off for Schottky and Frenkel pairs, nearly all in halides, and a like calculation of neutral oxygen vacancies was 0.8 eV off. All those tests but the oxygen vacancies' had VASP's energies for the supercells, and not our DFT code's. The cells weren't relaxed again in our DFT code, which would usually change the energies only slightly."}, "notes": ["Only the nearest neighbours are listed, so longer bonds may be left out. In such a compound of Ti, HSE06's gap may be too wide as well as too narrow, and the levels' depths err with it. The edges' error also passes into the formation energies of charged states, and of those with a shallow or localised carrier.", "The remaining notes are on the crystal's structure and ground state.", "The gap in r²SCAN is typically 20 to 30% too narrow, by our tests."], "caution": "Some of these results are doubtful; see the notes after them.", "structure": {"cell": {"a": 5.518, "c": 7.827}, "sites": [["Sr", "4b", 0, 0.5, 0.25], ["Ti", "4c", 0, 0, 0], ["O", "4a", 0, 0, 0.25], ["O", "8h", 0.2333, 0.7333, 0]], "relaxed_in": "r²SCAN", "starting_structure": "a calculated one from the Materials Project"}, "values": {"host_band_gap_eV": 3.39, "stable_charges": [1, 0], "further_charges_may_be_stable": true, "transition_levels": [{"charges": "+1/0", "above_valence_band_eV": 3.38, "below_conduction_band_eV": 0.0, "kind": "shallow donor"}], "formation_energy_with_fermi_level_at_valence_band_top_eV": {"+1": -3.25, "0": 0.13}, "formation_energy_with_fermi_level_in_mid_gap_eV": -1.56, "growth_for_these_energies": {"favours_the_defect": "most", "chemical_potentials_from_elements_at_0_K_eV": {"Nb": -1.6, "Ti": -3.12}, "in_equilibrium_with": ["solid Sr₃Ti₂NbO₉ from Alexandria"]}}, "ground_state": {"method": "r²SCAN", "program": "our DFT code", "energy_above_hull_meV_per_atom": 0, "magnetic_order": "none"}, "notes_on_the_results": {"notes": ["By its imaginary polar vibration the perfect crystal would distort at 0 K, and these numbers are for the undistorted form.", "Charges from +1 to −1 were calculated, in a supercell of 60 atoms whose images lie 9.6 Å apart. There, at one mean-value k-point, away from Γ, VASP relaxed seven defect structures with PBEsol, and then, with r²SCAN, the best at each charge that the defect held. A relaxation stops, often at its first step in the second functional, once it is predicted to gain under 4 meV more in the first or 8 meV in the second, and that gain is counted. One that runs out of steps may have up to 50 meV left. The size correction (after Kumagai and Oba) uses a static permittivity taken as over 200. In our DFT code's perturbation theory with r²SCAN a polar vibration is imaginary, at 88i cm⁻¹, so the crystal has no static permittivity of its own, and that vibration is taken as real and very soft.", "Aligned by the mean electrostatic potential, HSE06's valence-band top lies 0.70 eV below r²SCAN's, and its conduction-band bottom 0.40 eV above r²SCAN's, whose gap is 2.29 eV with the supercell's settings. Unless it is said below, a deep level stays put while those edges move, so its depth changes by that edge's shift.", "The formation energies and levels are from single points in our DFT code with r²SCAN, at the same k-point, on the structures that VASP relaxed: the perfect cell's and the defect's at a charge of +1. The elements' energies are our DFT code's too, as the chemical potentials are. The structures, the spins, the orbitals that decide which states count and the band masses are VASP's. So are r²SCAN's own gap and band edges above.", "The level (+1/0) is shallow: no deeper state of its electron was found by a search that began in PBEsol, and a hydrogen-like model with a calculated band mass of 0.84 free-electron masses binds it by under 0.01 eV.", "At a charge of +1, it has 6 O at 1.98 Å, where Ti had 6 O at 1.96 Å.", "Where Nb has a partly filled d or f shell, its levels are less sure, since r²SCAN misplaces such a shell. At a charge of −1 the extra electrons spread widely from each of the search's usual starting structures that settled in PBEsol, whose conduction band lies too low. So three distorted starting structures were relaxed again at a k-point where that band lies 0.09 eV higher. None gave a settled structure with those electrons localised in the gap. A DX centre isn't ruled out.", "O₂ is taken as no richer than at 1000 K and 1 bar, and all else is at 0 K. With the Fermi level less than 3.25 eV above the valence-band top its energy is below zero, so it would form until it had pushed the Fermi level back."]}, "run_times": {"this_property": ["Our DFT code, r²SCAN single point, 4 runs: from 5 s (10 atoms, 75 k-points) to 17 s (60 atoms, 1 k-point, charged cell) on 4 vCPUs, summing to 38 s.", "Our DFT code, HSE06 single point with band energies (10 atoms, 75 k-points, bands at 3 k-points): 20 s on 16 vCPUs (AMD EPYC).", "Our DFT code, r²SCAN single point with band energies (10 atoms, 6×6×6 k-mesh, bands at 4 k-points): 7 s on 4 vCPUs (AMD EPYC).", "Our DFT code, r²SCAN DFPT Γ-point phonons, permittivity and Born charges with their ground state (10 atoms, 5×5×5 k-mesh, further k-points of its own for the field's response): 16 s on 16 vCPUs (AMD EPYC).", "pydefect, finite-size charge corrections, 9 runs: 2 to 3 s each on 4 vCPUs (AMD EPYC), summing to 20 s.", "Its runs, timed or not, include those on the perfect crystal, and any on an element, but not those behind its hull of competing phases."]}}